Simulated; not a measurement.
{"formula": "PbTiO3", "space_group": "P2_1/c", "property": "orbital make-up of the electronic states", "method": {"name": "r²SCAN, with Löwdin's projections of the states", "program": "our DFT code", "known_error": "In our tests on 61 crystals, our DFT code and VASP agreed within 0.05 eV on a centre and 1 point on a share nine times in ten, but another choice of orbitals often changes a share by 10 to 60% of itself, and typically moves a centre by 0.1 eV, or by 0.3 for an early metal's d and 0.7 for a metal's p."}, "notes": ["Our DFT code projects the states on free atoms' orbitals, made orthogonal by Löwdin's method, and our own script averages over energy, so counts and shares are approximate.", "A shell's centre is the mean energy of the middle 80% of its filled states, over all its element's atoms, and its marks are the means around their 10% and 90% points. Its count includes its share of the bonds, so a formally empty shell has one too.", "What a shell has below the lowest energy that is counted, as in the 2s bands of N, O and F, is left out, so its count can be short.", "Energies are from the valence-band top, and states are counted down to −12 eV, or −17 for Pb 6s. A shell may have gaps between its marks, so its centre is a mean and needn't be a level. Weight in a distant band can pull a mark far out, and the centre too.", "The shares of the highest filled and the lowest empty state are means over any states that are degenerate with them. Those within 0.3 eV can differ, since a flatter band nearby can outweigh that state.", "The rest of the states lies in shells that aren't named, such as most elements' outer s, or in no orbital, as between the atoms. Most metals' empty p shells aren't projected on, so their neighbours' counts and shares take in part of that weight.", "These states are calculated without spin–orbit coupling, which would split Pb 6p.", "The remaining notes are on the crystal's structure and ground state.", "The gap in r²SCAN is typically 20 to 30% too narrow, by our tests.", "With spin–orbit coupling a gap in r²SCAN is usually too narrow, so it needn't be nearer the real one than the gap without."], "caution": "The crystal's structure or ground state is in some doubt; see the notes after the results.", "values": {"filled_shells": {"Pb 6s": {"electrons_per_atom": 1.8, "centre_eV": -5.62, "lower_mark_eV": -7.8, "upper_mark_eV": -0.5}, "Pb 6p": {"electrons_per_atom": 0.9, "centre_eV": -3.33, "lower_mark_eV": -5.6, "upper_mark_eV": -1.2}, "Ti 3d": {"electrons_per_atom": 2.0, "centre_eV": -3.59, "lower_mark_eV": -4.7, "upper_mark_eV": -1.9}, "O 2p": {"electrons_per_atom": 4.9, "centre_eV": -2.79, "lower_mark_eV": -4.6, "upper_mark_eV": -1.0}}, "shares_within_0.3_eV_of_the_valence_band_top_percent": {"O 2p": 66, "Pb 6s": 22, "Pb 6p": 5, "Ti 3d": 5, "the rest": 2}, "shares_within_0.3_eV_of_the_conduction_band_bottom_percent": {"Ti 3d": 77, "Pb 6p": 12, "O 2p": 7, "the rest": 3}, "shares_of_the_highest_filled_state_percent": {"O 2p": 57, "Pb 6s": 25, "Pb 6p": 8, "Ti 3d": 7, "the rest": 3}, "shares_of_the_lowest_empty_state_percent": {"Pb 6p": 45, "Ti 3d": 38, "O 2p": 7, "the rest": 10}}, "structure": {"cell": {"a": 7.56, "b": 6.72, "c": 6.777, "beta": 113.45}, "sites": [["Pb", "4e", 0.0996, 0.2441, 0.0085], ["Ti", "4e", 0.3326, 0.631, 0.9206], ["O", "4e", 0.0609, 0.5485, 0.8186], ["O", "4e", 0.2968, 0.7395, 0.6565], ["O", "4e", 0.388, 0.1417, 0.4399]], "relaxed_in": "r²SCAN", "starting_structure": "a calculated one from the Alexandria database"}, "ground_state": {"method": "r²SCAN", "program": "our DFT code", "energy_above_hull_meV_per_atom": 123, "magnetic_order": "none"}, "notes_on_the_results": {"notes": ["The remaining notes are on the crystal's structure and ground state.", "The crystal lies 123 meV per atom above another structure of this formula, a measured one (COD 2107521) in space group P4mm."]}, "run_times": {"this_property": ["Our DFT code, r²SCAN single point with density of states (20 atoms, 4×4×4 k-mesh, 648-point k-mesh for the density of states): 31 s on 16 vCPUs (AMD EPYC)."]}}